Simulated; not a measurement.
{"formula": "Rb2FeO4", "space_group": "Pnma", "property": "effective masses", "method": {"name": "r²SCAN+U without spin–orbit coupling or phonons, as the bare bands' conductivity masses, averaged over each edge's carriers at 300 K", "program": "The DFT code and BoltzTraP2 26.3.1"}, "notes": ["A carrier's mass is the harmonic mean over directions.", "The distance to the next band is the least at one k-point, among the states within 0.1 eV of the edge.", "The moments are held in their order, which a real crystal may have lost at 300 K. Another order, even of nearly the same energy, can halve or double a heavy mass.", "Values are capped at 50 mₑ. A heavier mass is only rough, and the interpolation's noise can make it far too light.", "These masses can depend strongly on the U, and with the same U two codes differed by a quarter in one of our tests. Real carriers in such a crystal may hop as small polarons, which are left out.", "Coordinates of k are in the reciprocal axes of the conventional cell.", "The remaining notes are on the crystal's structure and ground state.", "In our tests on oxides, the gap in r²SCAN with a U missed measured ones by 0.5 eV on average, and was about as often too wide as too narrow.", "r²SCAN+U can choose the wrong magnetic order, or give one to a crystal that really has none."], "caution": "Some of these results are doubtful; see the notes after them.", "values": {"electron_mass_mₑ": 6.4, "electron_masses_by_direction_mₑ": {"along b": 3.1, "along c": 7.7, "along a": "over 50"}, "electron_density_of_states_mass_mₑ": 11, "effective_density_of_conduction_states_at_300_K_per_cm3": 9.2e+20, "conduction_bottom_at": "zone-boundary point k = (0.5, 0, 0)", "distance_to_the_next_conduction_band_of_its_spin_eV": 0.0, "hole_mass_mₑ": 18, "hole_masses_by_direction_mₑ": {"along b": 7.2, "along c": "over 50", "along a": "over 50"}, "hole_density_of_states_mass_mₑ": 18, "effective_density_of_valence_states_at_300_K_per_cm3": 2e+21, "valence_top_at": "zone-boundary point k = (0.5, 0, 0)", "distance_to_the_next_valence_band_of_its_spin_eV": 0.0}, "structure": {"cell": {"a": 8.006, "b": 6.001, "c": 10.625}, "sites": [["Rb", "4c", 0.0171, 0.25, 0.1943], ["Rb", "4c", 0.3354, 0.25, 0.908], ["Fe", "4c", 0.2649, 0.25, 0.579], ["O", "4c", 0.2035, 0.25, 0.4313], ["O", "4c", 0.4689, 0.25, 0.5886], ["O", "8d", 0.1894, 0.0268, 0.6479]], "relaxed_in": "r²SCAN+U (U = 2.5 eV on Fe)", "starting_structure": "a calculated one from the Materials Project"}, "ground_state": {"method": "r²SCAN+U", "program": "dft", "energy_above_hull_meV_per_atom": 60, "magnetic_order": "antiferromagnetic", "kind_of_order_is_decided_in_this_method": false}, "notes_on_the_results": {"notes": ["Electrons, whose edge lies at the zone-boundary point k = (0.5, 0, 0): 3.09 mₑ along b, 7.70 along c and 80 along a, with a harmonic mean of 6.45. Their density-of-states mass, with all bands and valleys, is 11.0 mₑ. At the edge's own wavevector, the next band of its spin lies 0.11 eV higher. Among the states within 0.1 eV of the edge, that vertical distance falls to zero.", "Holes, whose edge lies at the zone-boundary point k = (0.5, 0, 0): 7.21 mₑ along b, 54 along c and 92 along a, with a harmonic mean of 17.9. Their density-of-states mass, with all bands and valleys, is 18.5 mₑ. At the edge's own wavevector, the next band of its spin lies 0.05 eV lower. Among the states within 0.1 eV of the edge, that vertical distance falls to zero.", "The remaining notes are on the crystal's structure and ground state.", "The magnetic order is undecided, since the lowest states are too close to rank with confidence.", "The gap depends on the order: in r²SCAN+U and on the same k-points, another state, with a net moment of 2.0 μB per formula unit, has a gap that is 0.14 eV narrower."], "on_the_method": {"known_error": "We have no test on magnets or on bands as narrow as its electrons' and holes', whose masses depend strongly on the functional and the U, and whose real carriers often hop as small polarons."}}, "run_times": {"this_property": ["r²SCAN+U single point with band energies, 5 runs (28 atoms, 96 k-points, spin-polarised): from 1.9 min (bands at 192 k-points) to 4.8 min (bands at 320 k-points) on 16 vCPUs (Intel Xeon), summing to 18 min.", "BoltzTraP2, band interpolation and Boltzmann transport (28 atoms, 30 bands, 350 irreducible k-points): 9 s on 4 vCPUs (AMD EPYC).", "Together these used 4.8 vCPU-hours."]}}